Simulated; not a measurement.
{"formula": "La2AgP2O", "space_group": "C2/m", "property": "band gap under pressure", "method": {"name": "r²SCAN, from cells of slightly less and more volume with the shape and atoms relaxed, at 0 K", "program": "dft", "known_error": "In our tests of r²SCAN on nine mostly stiff crystals without moments, the gap's dE/d ln V was on average 1.0 eV from the measured one and its dE/dP 7 meV per GPa, though a soft crystal's error per GPa can be many times that."}, "notes": ["The remaining notes are on the crystal's structure and ground state.", "r²SCAN puts Cu's and Ag's filled d levels too high, so such a compound's gap is typically 0.6 to 1.1 eV too narrow, and can close."], "caution": "Some of these results are doubtful; see the notes after them.", "values": {"gap_slope_with_pressure_meV_per_GPa": -0.3, "gap_slope_with_log_volume_eV": 0.03, "least_direct_gap_slope_with_log_volume_eV": 0.41, "hydrostatic_bulk_modulus_GPa": 80.3}, "structure": {"cell": {"a": 15.312, "b": 4.34, "c": 10.157, "beta": 131.01}, "sites": [["La", "4i", 0.1339, 0, 0.3119], ["La", "4i", 0.1726, 0, 0.7307], ["Ag", "4i", 0.4109, 0, 0.1223], ["P", "4i", 0.1517, 0, 0.0312], ["P", "4i", 0.454, 0, 0.55], ["O", "4i", 0.278, 0, 0.6286]], "relaxed_in": "r²SCAN", "starting_structure": "a calculated one, made by putting other elements into a structure from the Materials Project or the Crystallography Open Database and relaxing it with the learned potential PET-OMat"}, "ground_state": {"method": "r²SCAN", "program": "dft", "energy_above_hull_meV_per_atom": 6, "band_gap_eV": 0.35, "magnetic_order": "none"}, "notes_on_the_results": {"notes": ["With 1% less and more volume (steps of 0.01 in ln V), and the shape and atoms relaxed, the pressure changes by +0.82 and −0.79 GPa, which is a bulk modulus of 80.3 GPa. Each 1% of volume changes a by 0.55%, b by 0.16% and c by 0.28%, and the angles too.", "The r²SCAN gap changes by 0 meV when squeezed and by +1 meV when stretched, so dE/d ln V is 0.03 eV and dE/dP is −0.3 meV per GPa.", "The least direct gap changes by −3 meV when squeezed and by +5 meV when stretched, so its dE/d ln V is 0.41 eV and its dE/dP is −5.1 meV per GPa.", "A slope of under 1 eV in the volume is within the method's error, so even its sign is unsure."]}, "run_times": {"this_property": ["r²SCAN relaxation in a fixed cell, 7 runs (12 atoms, 160 k-points): from 15 s (2 steps) to 31 s (6 steps) on 16 vCPUs (AMD EPYC), summing to 2.5 min.", "r²SCAN single point with band energies, 3 runs (12 atoms, 81 k-points, bands at 60 k-points): 8 to 11 s each on 16 vCPUs (AMD EPYC), summing to 29 s.", "Together these used 48 vCPU-minutes."]}}